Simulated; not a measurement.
{"defect": "a vacancy of N", "place": "4.1 Å into the GaN from interface 1, the Ga face, (0001), of GaN under Al₂SiO₅", "stack": "Al₂SiO₅ on GaN(0001)", "series": ["the N vacancy in a stack of Al₂SiO₅ on GaN(0001), by its depth at interface 1, the Ga face, (0001), of GaN under Al₂SiO₅"], "model": "The clean cell has 275 atoms and is 11.5 × 11.5 Å in the plane. It repeats 13 Å of GaN and 11 Å of amorphous Al₂SiO₅, with no vacuum. The cell is a periodic stack of 13 Å of GaN(0001), at its own r²SCAN lattice in the plane, and 11 Å of amorphous Al₂SiO₅, of about 2.8 g/cm³. The channel's two faces have 14 Ga–O, 7 N–Al, 5 N–Si, 3 N–H and 1 Ga–H bonds. The film has just enough oxygen to close every shell. The learned potentials NEP89 and PET-MAD melted the film and cooled it over about 110 ps, with restraints that kept the faces' chosen bonds, the layers and a small dipole, and kept it from crystallising. It was chosen from several such quenches for a clean gap and a weak field in the channel, in r²SCAN. r²SCAN made and undid 12 defects in it, to let it settle, and relaxed its atoms and its period. A real interface has many local structures, and this is only one model.", "method": "Plane-wave PAW DFT in our DFT code, with waves that fade out about a cutoff of 510 eV and end at 561, the one k-point (¼, ¼, ¼) and 0.01 eV of Gaussian smearing. The meta-GGA r²SCAN and the screened hybrid HSE06 each relaxed all the atoms, at a fixed lattice. The learned potential PET-MAD, which knows no charge, relaxed 86 starts near this site and proposed 28 forms. Rough neutral single points, and then the relaxed states' orbitals, suggested which charges could be stable with the Fermi level between about -0.2 and 3.5 eV on HSE06's scale below. No charge past ±4 was tried, nor past ±2 in a cell that differs from the clean one only by an O atom or an added H. r²SCAN relaxed the likeliest forms, and some that were built by rule, with the charge +3, +2, +1, 0, −1, −2, −3 or −4. In each charge that it held, it also relaxed any new form among the lowest two that another learned potential found from those forms and 32 or more distortions. That search had two rounds, whose starts and forms are counted together, repeats included. The second had more and other distortions, and handed up to twice as many forms to r²SCAN. HSE06 relaxed the lowest of them and further starts, with the charge +3, +2, +1, 0, −1 or −2. Each charge's lowest state was then solved again, in every functional, with a free spin and a search for lower electronic states. A charge counts only if it stays at the defect. Its periodic images are removed by this study's own solution of Komsa and Pasquarello's model, with a Gaussian charge and a fitted dipole between layers of calculated permittivity, lined up at the far atoms. As a check, HSE06 relaxed each state again in a cell of twice the area, without that search. A layer's band edges are calculated apart, in the same functional on a k-mesh, and lined up by the potential at its inner atoms. They are the bulk material's, and lack a thin layer's confinement, though a monolayer's are those of the lone sheet. A crystal's have r²SCAN's shift from spin–orbit coupling, which nothing else has, and a glass's lie in the tails of its bands. No energy has vibrations or temperature.", "known_errors": "Against 10 measured levels of dangling bonds at Si and SiC under SiO₂, HSE06 was 0.58 eV off on average (28% of the gap). That failed our check, as it did no better between like cases than predicting no change. On Si its +1/0 levels were on average 0.31 eV too low (28%), and its 0/−1 levels 0.13 eV too high (12%). On SiC those of a C adatom over a second-layer C, which may not be the measured centre, were 2.01 eV too high (62%). On the hollow site, which was tried afterwards, its +1/0 level was 0.43 eV too low (13%), and its 0/−1 level 0.92 eV too high (28%). Against 46 measured levels of main-group defects in bulk crystals, placed in the middle of such stacks' channels, HSE06 gave a value for 43, and was 0.13 eV off on average (7% of the gap). That missed our marks, but beat predicting no change between like cases. Against 24 measured levels of transition metals placed likewise, HSE06 was 0.18 eV off on average (13% of the gap). That passed our check. Against 9 measured levels in insulators, which are less surely assigned, HSE06 gave a value for 7, and was 0.54 eV off on average (8% of the insulator's calculated gap), mostly too low. That missed our marks, but beat predicting no change between like cases. Against 36 measured valence offsets at insulators, HSE06 was 0.73 eV off on average (36% of their size), mostly too low. That missed our marks, but beat predicting no change between like cases. HSE06's isotropic hyperfine couplings were a median of 22% from 9 measured ones. That missed our marks, but beat predicting no change between like cases. A 4×4 k-mesh moved r²SCAN's formation energies of seven defects by up to 0.03 eV (about 1%) in a stack on Si that is 12 Å wide, and a Si vacancy's by 0.18 eV (about 5%) in one of 11 Å. The search for forms had one round unless the method says two, and it can miss a lower one, above all in a glass. After one round, a harder search put some charge over 0.1 eV lower in r²SCAN in 18 of 70 random defects, by 0.55 eV on average (19% of those formation energies) and up to 1.3. After two, a third round did so in 8 of 50 others, by 0.47 eV on average (23% of those formation energies) and up to 1.0. A state with fewer than two unpaired electrons had our DFT code's light search for lower electronic states, and its standard one lowered none of 180 such states. In 139 defects, VASP's r²SCAN levels on the same structures differed by 0.02 eV on average (0.8% of the first layer's HSE06 gap).", "conventions": "Edges, levels and orbitals count from each functional's own valence edge of GaN, where that layer comes nearest to the defect. A formation energy has the Fermi level there, and exchanges atoms with N₂ molecules. Atoms keep their numbers in the clean stack. The near atoms' places count from the defect's centre, with z across the layers. Each is at its periodic image nearest that, so a bond may cross the cell's edge. An IAO charge is an atom's charge in our DFT code's intrinsic atomic orbitals. A distortion includes any shift of whole layers against each other, which so small a cell can exaggerate.", "the_site_in_the_clean_stack_in_HSE06": {"atoms": [{"atom": "N98", "bonds_angstrom": ["Ga 1.937", "Ga 1.946", "Ga 1.953", "Ga 1.965"], "bond_angles_degrees": [108.6, 108.8, 109.0, 109.5, 110.0, 110.9], "iao_charge": -0.85}], "distances_between_its_neighbours_angstrom": [3.16, 3.17, 3.18, 3.19, 3.19, 3.22]}, "band_edges_eV": {"HSE06": {"GaN": {"valence": 0.0, "conduction": 3.21}, "amorphous Al₂SiO₅": {"valence": -0.78, "conduction": 4.93}}, "HISS": {"GaN": {"valence": 0.0, "conduction": 4.06}, "amorphous Al₂SiO₅": {"valence": -1.03, "conduction": 5.73}}, "TASK": {"GaN": {"valence": 0.0, "conduction": 3.11}, "amorphous Al₂SiO₅": {"valence": -0.62, "conduction": 5.9}}, "r²SCAN": {"GaN": {"valence": 0.0, "conduction": 2.36}, "amorphous Al₂SiO₅": {"valence": -0.52, "conduction": 4.1}}, "G₀W₀ from HSE06, in the bulk crystal, on HSE06's scale, with no like correction to the defect's levels": {"known_error": "G₀W₀'s edges aren't shown to be better than the hybrids'. It has no vertex terms or vibrations, its gap of Si is 1.41 eV, or 26% over the 1.12 measured at room temperature, and a start from r²SCAN made seven crystals' gaps 6 to 15% narrower.", "GaN": {"valence": -0.8, "conduction": 3.11}}}, "lowest held charges as the Fermi level rises through the gap of GaN": {"HSE06": ["+3", "+1", "0", "−1"], "HISS": ["+3", "+1", "0", "−1"], "TASK": ["+1", "0", "−1"], "r²SCAN": ["+1", "0"]}, "charge_transition_levels": [{"charges": "+3/+2", "eV": {"HSE06": 0.45, "HISS": 0.85, "TASK": -0.04, "r²SCAN": -0.13}, "against GaN": {"in the gap": ["HSE06", "HISS"], "under the valence edge": ["TASK", "r²SCAN"]}, "in_HSE06": {"both_charges_can_be_the_lowest": false, "mass_weighted_distortion_angstrom_root_u": 4.0, "from the edges of GaN, eV": {"over_valence": 0.45, "under_conduction": 2.76}, "from the edges of amorphous Al₂SiO₅, eV": {"over_valence": 1.23, "under_conduction": 4.48}, "at the fixed atoms of charge +3": {"vertical_level_eV": 1.43, "relaxation_energy_eV": 0.98}, "at the fixed atoms of charge +2": {"vertical_level_eV": -0.45, "relaxation_energy_eV": 0.9}, "eV in a cell of twice the area": 0.41}}, {"charges": "+3/+1", "eV": {"HSE06": 0.42, "HISS": 0.83, "TASK": -0.11, "r²SCAN": -0.13}, "against GaN": {"in the gap": ["HSE06", "HISS"], "under the valence edge": ["TASK", "r²SCAN"]}, "in_HSE06": {"both_charges_can_be_the_lowest": true, "mass_weighted_distortion_angstrom_root_u": 7.7, "from the edges of GaN, eV": {"over_valence": 0.42, "under_conduction": 2.8}, "from the edges of amorphous Al₂SiO₅, eV": {"over_valence": 1.2, "under_conduction": 4.52}, "eV in a cell of twice the area": 0.38}}, {"charges": "+2/+1", "eV": {"HSE06": 0.38, "HISS": 0.8, "TASK": -0.18, "r²SCAN": -0.14}, "against GaN": {"in the gap": ["HSE06", "HISS"], "under the valence edge": ["TASK", "r²SCAN"]}, "in_HSE06": {"both_charges_can_be_the_lowest": false, "mass_weighted_distortion_angstrom_root_u": 3.7, "from the edges of GaN, eV": {"over_valence": 0.38, "under_conduction": 2.83}, "from the edges of amorphous Al₂SiO₅, eV": {"over_valence": 1.17, "under_conduction": 4.55}, "at the fixed atoms of charge +2": {"vertical_level_eV": 1.34, "relaxation_energy_eV": 0.96}, "at the fixed atoms of charge +1": {"vertical_level_eV": -0.43, "relaxation_energy_eV": 0.81}, "eV in a cell of twice the area": 0.35}}, {"charges": "+1/0", "eV": {"HSE06": 2.95, "HISS": 3.49, "TASK": 2.51, "r²SCAN": 2.28}, "against GaN": {"in the gap": ["HSE06", "HISS", "TASK", "r²SCAN"]}, "in_HSE06": {"both_charges_can_be_the_lowest": true, "mass_weighted_distortion_angstrom_root_u": 3.4, "from the edges of GaN, eV": {"over_valence": 2.95, "under_conduction": 0.26}, "from the edges of amorphous Al₂SiO₅, eV": {"over_valence": 3.74, "under_conduction": 1.98}, "at the fixed atoms of charge +1": {"vertical_level_eV": 3.63, "relaxation_energy_eV": 0.68}, "at the fixed atoms of charge 0": {"vertical_level_eV": 2.14, "relaxation_energy_eV": 0.81}, "eV in a cell of twice the area": 2.96}}, {"charges": "0/−1", "eV": {"HSE06": 3.06, "HISS": 3.57, "TASK": 2.61, "r²SCAN": 2.48}, "against GaN": {"in the gap": ["HSE06", "HISS", "TASK"], "over the conduction edge": ["r²SCAN"]}, "in_HSE06": {"both_charges_can_be_the_lowest": true, "mass_weighted_distortion_angstrom_root_u": 3.2, "from the edges of GaN, eV": {"over_valence": 3.06, "under_conduction": 0.15}, "from the edges of amorphous Al₂SiO₅, eV": {"over_valence": 3.84, "under_conduction": 1.87}, "at the fixed atoms of charge 0": {"vertical_level_eV": 3.79, "relaxation_energy_eV": 0.73}, "at the fixed atoms of charge −1": {"vertical_level_eV": 2.27, "relaxation_energy_eV": 0.79}, "eV in a cell of twice the area": 3.07}}], "U = E(q+1) + E(q−1) − 2E(q), in eV, by q": {"+2": {"HSE06": -0.07, "HISS": -0.04, "TASK": -0.14, "r²SCAN": 0.0}, "+1": {"HSE06": 2.57, "HISS": 2.69, "TASK": 2.69, "r²SCAN": 2.42}, "0": {"HSE06": 0.1, "HISS": 0.08, "TASK": 0.11, "r²SCAN": 0.19}}, "charge_states": [{"charge": "+3", "formation_energy_eV": {"HSE06": 0.29, "HISS": -0.53, "r²SCAN": 2.14}, "in_HSE06": {"net_spin_moment_mu_B": 0, "atoms": [{"atom": "Ga107", "bonds_angstrom": {"N95": 1.862, "N92": 1.868, "N122": 1.886}, "bond_angles_degrees": [117.6, 117.7, 119.8], "iao_charge": 0.88, "iao_charge_in_the_clean_stack": 0.85}, {"atom": "Ga110", "bonds_angstrom": {"N91": 1.867, "N94": 1.875, "N125": 1.904}, "bond_angles_degrees": [115.4, 119.5, 120.9], "iao_charge": 0.89, "iao_charge_in_the_clean_stack": 0.85}, {"atom": "Ga114", "bonds_angstrom": {"N97": 1.86, "N129": 1.87, "N102": 1.878}, "bond_angles_degrees": [117.4, 118.9, 119.6], "iao_charge": 0.88, "iao_charge_in_the_clean_stack": 0.85}, {"atom": "Ga83", "bonds_angstrom": {"N69": 1.864, "N62": 1.868, "N65": 1.869}, "bond_angles_degrees": [118.7, 119.9, 120.5], "iao_charge": 0.89, "iao_charge_in_the_clean_stack": 0.86}], "distances_across_the_defect_angstrom": {"Ga107–Ga110": 3.83, "Ga107–Ga114": 3.88, "Ga110–Ga114": 3.89, "Ga107–Ga83": 3.97, "Ga114–Ga83": 4.0, "Ga110–Ga83": 4.07}, "largest_move_of_a_host_atom_angstrom": {"within 5 Å": 0.58, "beyond": 0.14}, "localised_orbitals": [{"eV": 1.28, "spin": "both", "filling": 0.0, "share_on_the_near_atoms": 0.85, "largest_shares": {"Ga107": 0.17, "Ga110": 0.16, "Ga114": 0.14, "Ga83": 0.07}}, {"eV": 3.6, "spin": "both", "filling": 0.0, "share_on_the_near_atoms": 0.54, "largest_shares": {"Ga110": 0.13, "Ga83": 0.07, "Ga114": 0.06, "N125": 0.05}}, {"eV": 3.71, "spin": "both", "filling": 0.0, "share_on_the_near_atoms": 0.57, "largest_shares": {"Ga114": 0.13, "Ga107": 0.1, "N92": 0.04, "Ga83": 0.04}}], "included_correction_for_periodic_images_eV": 0.95, "near_atoms_angstrom": {"Ga107": [0.53, 2.16, 0.75], "Ga114": [1.61, -1.57, 0.77], "Ga110": [-2.15, -0.58, 0.85], "Ga83": [0.02, 0.01, -2.55], "N94": [-2.17, -2.24, -0.02], "N102": [3.07, -0.74, -0.06], "N122": [0.44, 1.77, 2.59], "N95": [2.19, 2.31, -0.08], "N92": [-0.91, 3.06, -0.02], "N97": [0.89, -3.07, -0.06], "N65": [-1.78, -0.49, -2.62], "N91": [-3.11, 0.77, 0.0], "N129": [1.32, -1.33, 2.61], "N62": [0.45, 1.82, -2.65], "N69": [1.35, -1.29, -2.67], "N125": [-1.8, -0.45, 2.72], "Ga143": [0.05, -0.03, 3.33]}}, "change of HSE06's formation energy in a cell of twice the area, eV": 0.05}, {"charge": "+2", "formation_energy_eV": {"HSE06": 0.74, "HISS": 0.31, "r²SCAN": 2.01}, "in_HSE06": {"net_spin_moment_mu_B": 1, "atoms": [{"atom": "Ga107", "bonds_angstrom": {"N95": 1.901, "N92": 1.905, "N122": 1.919}, "bond_angles_degrees": [112.6, 113.7, 115.3], "iao_charge": 0.75, "iao_charge_in_the_clean_stack": 0.85}, {"atom": "Ga110", "bonds_angstrom": {"N91": 1.898, "N94": 1.908, "N125": 1.94}, "bond_angles_degrees": [111.8, 115.6, 117.0], "iao_charge": 0.77, "iao_charge_in_the_clean_stack": 0.85}, {"atom": "Ga114", "bonds_angstrom": {"N97": 1.886, "N129": 1.894, "N102": 1.904}, "bond_angles_degrees": [113.9, 115.7, 116.6], "iao_charge": 0.79, "iao_charge_in_the_clean_stack": 0.85}, {"atom": "Ga83", "bonds_angstrom": {"N69": 1.876, "N65": 1.877, "N62": 1.878}, "bond_angles_degrees": [116.9, 117.6, 118.0], "iao_charge": 0.84, "iao_charge_in_the_clean_stack": 0.86}], "distances_across_the_defect_angstrom": {"Ga107–Ga110": 3.44, "Ga107–Ga114": 3.5, "Ga110–Ga114": 3.53, "Ga107–Ga83": 3.6, "Ga114–Ga83": 3.68, "Ga110–Ga83": 3.72}, "largest_move_of_a_host_atom_angstrom": {"within 5 Å": 0.37, "beyond": 0.08}, "hirshfeld_spins": {"Ga107": 0.17, "Ga110": 0.16, "Ga114": 0.14, "Ga83": 0.08}, "hyperfine_couplings_MHz": [{"atom": "Ga107", "isotope": "Ga-69", "isotropic": 117.6, "principal_values": [81.5, 81.7, 189.5]}, {"atom": "Ga110", "isotope": "Ga-69", "isotropic": 92.4, "principal_values": [60.6, 60.9, 155.6]}, {"atom": "Ga114", "isotope": "Ga-69", "isotropic": 30.8, "principal_values": [5.3, 5.5, 81.5]}, {"atom": "Ga83", "isotope": "Ga-69", "isotropic": -25.5, "principal_values": [-38.0, -38.0, -0.5]}], "localised_orbitals": [{"eV": -0.22, "spin": "up", "filling": 1.0, "share_on_the_near_atoms": 0.82, "largest_shares": {"Ga107": 0.15, "Ga110": 0.14, "Ga114": 0.12, "Ga83": 0.07}}, {"eV": 1.14, "spin": "down", "filling": 0.0, "share_on_the_near_atoms": 0.85, "largest_shares": {"Ga107": 0.16, "Ga110": 0.15, "Ga114": 0.13, "Ga83": 0.09}}, {"eV": 3.22, "spin": "up", "filling": 0.0, "share_on_the_near_atoms": 0.6, "largest_shares": {"Ga110": 0.19, "Ga107": 0.09, "Ga83": 0.05, "N125": 0.05}}, {"eV": 3.4, "spin": "up", "filling": 0.0, "share_on_the_near_atoms": 0.69, "largest_shares": {"Ga114": 0.14, "Ga107": 0.13, "Ga83": 0.09, "Ga110": 0.07}}], "included_correction_for_periodic_images_eV": 0.43, "near_atoms_angstrom": {"Ga107": [0.48, 1.93, 0.68], "Ga110": [-1.94, -0.52, 0.78], "Ga114": [1.47, -1.43, 0.72], "Ga83": [0.02, 0.01, -2.33], "N94": [-2.17, -2.24, -0.01], "N102": [3.07, -0.74, -0.05], "N122": [0.44, 1.76, 2.6], "N95": [2.18, 2.3, -0.07], "N92": [-0.9, 3.05, -0.01], "N97": [0.89, -3.05, -0.05], "N65": [-1.77, -0.49, -2.61], "N91": [-3.1, 0.77, 0.0], "N129": [1.32, -1.32, 2.61], "N62": [0.45, 1.81, -2.64], "N69": [1.34, -1.28, -2.65], "N125": [-1.79, -0.45, 2.71], "Ga143": [0.05, -0.03, 3.34]}}, "change of HSE06's formation energy in a cell of twice the area, eV": 0.02}, {"charge": "+1", "formation_energy_eV": {"HSE06": 1.12, "HISS": 1.12, "r²SCAN": 1.87}, "in_HSE06": {"net_spin_moment_mu_B": 0, "atoms": [{"atom": "Ga107", "bonds_angstrom": {"N95": 1.946, "N92": 1.95, "N122": 1.96}, "bond_angles_degrees": [107.4, 108.8, 110.0], "iao_charge": 0.65, "iao_charge_in_the_clean_stack": 0.85}, {"atom": "Ga110", "bonds_angstrom": {"N91": 1.935, "N94": 1.946, "N125": 1.985}, "bond_angles_degrees": [107.6, 110.7, 112.2], "iao_charge": 0.68, "iao_charge_in_the_clean_stack": 0.85}, {"atom": "Ga114", "bonds_angstrom": {"N97": 1.919, "N129": 1.925, "N102": 1.938}, "bond_angles_degrees": [109.9, 111.5, 112.5], "iao_charge": 0.71, "iao_charge_in_the_clean_stack": 0.85}, {"atom": "Ga83", "bonds_angstrom": {"N65": 1.903, "N62": 1.905, "N69": 1.906}, "bond_angles_degrees": [112.9, 113.3, 113.5], "iao_charge": 0.77, "iao_charge_in_the_clean_stack": 0.86}], "distances_across_the_defect_angstrom": {"Ga107–Ga110": 3.11, "Ga107–Ga114": 3.18, "Ga110–Ga114": 3.22, "Ga107–Ga83": 3.26, "Ga114–Ga83": 3.35, "Ga110–Ga83": 3.37}, "largest_move_of_a_host_atom_angstrom": {"within 5 Å": 0.15, "beyond": 0.03}, "localised_orbitals": [{"eV": -0.22, "spin": "both", "filling": 1.0, "share_on_the_near_atoms": 0.76, "largest_shares": {"Ga107": 0.13, "Ga110": 0.12, "Ga114": 0.1, "Ga83": 0.08}}, {"eV": 3.42, "spin": "both", "filling": 0.0, "share_on_the_near_atoms": 0.71, "largest_shares": {"Ga110": 0.18, "Ga83": 0.17, "N125": 0.06, "Ga107": 0.05}}, {"eV": 3.63, "spin": "both", "filling": 0.0, "share_on_the_near_atoms": 0.56, "largest_shares": {"Ga107": 0.15, "Ga83": 0.1, "Ga110": 0.04, "Ga114": 0.04}}, {"eV": 3.7, "spin": "both", "filling": 0.0, "share_on_the_near_atoms": 0.74, "largest_shares": {"Ga114": 0.26, "Ga110": 0.09, "Ga107": 0.08, "Ga83": 0.06}}], "included_correction_for_periodic_images_eV": 0.11, "near_atoms_angstrom": {"Ga107": [0.43, 1.74, 0.62], "Ga110": [-1.76, -0.47, 0.7], "Ga114": [1.35, -1.31, 0.66], "Ga83": [0.01, 0.02, -2.12], "N94": [-2.16, -2.23, -0.01], "N102": [3.06, -0.74, -0.05], "N122": [0.44, 1.75, 2.58], "N95": [2.17, 2.29, -0.06], "N97": [0.89, -3.03, -0.05], "N92": [-0.88, 3.03, -0.01], "N65": [-1.76, -0.49, -2.59], "N91": [-3.09, 0.76, 0.0], "N129": [1.31, -1.31, 2.59], "N69": [1.33, -1.26, -2.64], "N62": [0.44, 1.8, -2.63], "N125": [-1.77, -0.44, 2.69], "Ga143": [0.06, -0.02, 3.34]}}, "change of HSE06's formation energy in a cell of twice the area, eV": -0.01}, {"charge": "0", "formation_energy_eV": {"HSE06": 4.08, "HISS": 4.61, "r²SCAN": 4.15}, "in_HSE06": {"net_spin_moment_mu_B": 1, "atoms": [{"atom": "Ga107", "bonds_angstrom": {"N95": 1.96, "N92": 1.962, "N122": 2.021}, "bond_angles_degrees": [104.6, 106.6, 107.9], "iao_charge": 0.62, "iao_charge_in_the_clean_stack": 0.85}, {"atom": "Ga110", "bonds_angstrom": {"N94": 1.968, "N91": 1.996, "N125": 2.024}, "bond_angles_degrees": [103.2, 107.4, 113.9], "iao_charge": 0.6, "iao_charge_in_the_clean_stack": 0.85}, {"atom": "Ga114", "bonds_angstrom": {"N97": 1.936, "N129": 1.944, "N102": 2.001}, "bond_angles_degrees": [105.5, 108.5, 111.8], "iao_charge": 0.66, "iao_charge_in_the_clean_stack": 0.85}, {"atom": "Ga83", "bonds_angstrom": {"N62": 1.945, "N69": 1.962, "N65": 1.963}, "bond_angles_degrees": [105.3, 110.0, 110.8], "iao_charge": 0.62, "iao_charge_in_the_clean_stack": 0.86}], "distances_across_the_defect_angstrom": {"Ga107–Ga83": 2.93, "Ga110–Ga114": 2.98, "Ga107–Ga110": 3.08, "Ga107–Ga114": 3.09, "Ga114–Ga83": 3.22, "Ga110–Ga83": 3.3}, "largest_move_of_a_host_atom_angstrom": {"within 5 Å": 0.17, "beyond": 0.07}, "hirshfeld_spins": {"Ga83": 0.18, "Ga110": 0.17, "Ga114": 0.1, "Ga107": 0.09}, "hyperfine_couplings_MHz": [{"atom": "Ga110", "isotope": "Ga-69", "isotropic": 1199.8, "principal_values": [1157.6, 1160.5, 1281.3]}, {"atom": "Ga83", "isotope": "Ga-69", "isotropic": 1047.2, "principal_values": [999.3, 1002.8, 1139.6]}, {"atom": "Ga114", "isotope": "Ga-69", "isotropic": 315.9, "principal_values": [292.9, 294.5, 360.3]}, {"atom": "Ga107", "isotope": "Ga-69", "isotropic": 315.0, "principal_values": [291.1, 295.9, 358.1]}], "localised_orbitals": [{"eV": 0.03, "spin": "down", "filling": 1.0, "share_on_the_near_atoms": 0.74, "largest_shares": {"Ga107": 0.12, "Ga110": 0.1, "Ga114": 0.1, "Ga83": 0.08}}, {"eV": 2.4, "spin": "up", "filling": 1.0, "share_on_the_near_atoms": 0.84, "largest_shares": {"Ga83": 0.17, "Ga110": 0.17, "Ga114": 0.1, "Ga107": 0.09}}, {"eV": 3.62, "spin": "down", "filling": 0.0, "share_on_the_near_atoms": 0.74, "largest_shares": {"Ga110": 0.15, "Ga83": 0.14, "Ga107": 0.09, "Ga114": 0.09}}, {"eV": 3.99, "spin": "up", "filling": 0.0, "share_on_the_near_atoms": 0.4, "largest_shares": {"Ga107": 0.08, "Ga83": 0.07, "Ga114": 0.04, "Ga110": 0.04}}, {"eV": 4.04, "spin": "up", "filling": 0.0, "share_on_the_near_atoms": 0.72, "largest_shares": {"Ga114": 0.17, "Ga110": 0.12, "Ga107": 0.1, "Ga83": 0.06}}], "included_correction_for_periodic_images_eV": 0.0, "near_atoms_angstrom": {"Ga107": [0.44, 1.68, 0.49], "Ga114": [1.21, -1.3, 0.7], "Ga110": [-1.67, -0.55, 0.77], "Ga83": [0.06, 0.12, -1.96], "N122": [0.43, 1.71, 2.51], "N102": [2.99, -0.75, -0.02], "N91": [-3.04, 0.71, 0.04], "N65": [-1.71, -0.47, -2.57], "N92": [-0.89, 3.04, -0.03], "N94": [-2.2, -2.28, 0.0], "N97": [0.87, -3.06, -0.04], "N69": [1.31, -1.24, -2.63], "N95": [2.2, 2.31, -0.08], "N129": [1.32, -1.34, 2.64], "N62": [0.47, 1.87, -2.7], "Ga143": [0.05, -0.05, 3.34], "N125": [-1.8, -0.47, 2.79]}}, "change of HSE06's formation energy in a cell of twice the area, eV": 0.0, "higher_forms_without_the_electronic_search": {"r²SCAN": [{"eV_higher": 0.22, "net_spin_moment_mu_B": 1}]}}, {"charge": "−1", "formation_energy_eV": {"HSE06": 7.13, "HISS": 8.18, "r²SCAN": 6.63}, "in_HSE06": {"net_spin_moment_mu_B": 0, "atoms": [{"atom": "Ga107", "bonds_angstrom": {"N95": 1.978, "N92": 1.981, "N122": 2.115, "Ga83": 2.654}, "bond_angles_degrees": [97.4, 98.0, 100.4, 102.5, 108.7, 146.8], "iao_charge": 0.55, "iao_charge_in_the_clean_stack": 0.85}, {"atom": "Ga110", "bonds_angstrom": {"N94": 1.989, "N125": 2.067, "N91": 2.083, "Ga114": 2.684}, "bond_angles_degrees": [96.1, 98.8, 98.9, 103.0, 114.4, 145.4], "iao_charge": 0.52, "iao_charge_in_the_clean_stack": 0.85}, {"atom": "Ga114", "bonds_angstrom": {"N97": 1.96, "N129": 1.966, "N102": 2.111, "Ga110": 2.684}, "bond_angles_degrees": [97.6, 98.6, 100.2, 103.5, 112.7, 143.5], "iao_charge": 0.57, "iao_charge_in_the_clean_stack": 0.85}, {"atom": "Ga83", "bonds_angstrom": {"N62": 1.975, "N69": 2.011, "N65": 2.011, "Ga107": 2.654}, "bond_angles_degrees": [82.8, 99.7, 108.6, 108.7, 125.6, 127.5], "iao_charge": 0.54, "iao_charge_in_the_clean_stack": 0.86}], "distances_across_the_defect_angstrom": {"Ga107–Ga83": 2.65, "Ga110–Ga114": 2.68, "Ga107–Ga114": 3.06, "Ga107–Ga110": 3.06, "Ga114–Ga83": 3.19, "Ga110–Ga83": 3.24}, "new_bonds_angstrom": {"Ga83–Ga107": 2.65, "Ga110–Ga114": 2.68}, "largest_move_of_a_host_atom_angstrom": {"within 5 Å": 0.32, "beyond": 0.12}, "localised_orbitals": [{"eV": 2.53, "spin": "both", "filling": 1.0, "share_on_the_near_atoms": 0.85, "largest_shares": {"Ga110": 0.15, "Ga83": 0.15, "Ga114": 0.12, "Ga107": 0.11}}, {"eV": 4.65, "spin": "both", "filling": 0.0, "share_on_the_near_atoms": 0.57, "largest_shares": {"Ga114": 0.1, "Ga110": 0.09, "Ga107": 0.09, "Ga83": 0.06}}, {"eV": 4.82, "spin": "both", "filling": 0.0, "share_on_the_near_atoms": 0.46, "largest_shares": {"Ga107": 0.07, "Ga114": 0.07, "Ga110": 0.07, "Ga83": 0.06}}], "included_correction_for_periodic_images_eV": 0.09, "near_atoms_angstrom": {"Ga107": [0.43, 1.65, 0.33], "Ga114": [1.05, -1.32, 0.76], "Ga110": [-1.55, -0.64, 0.8], "Ga83": [0.08, 0.21, -1.87], "N122": [0.43, 1.67, 2.45], "N102": [2.94, -0.76, 0.0], "N91": [-2.99, 0.67, 0.06], "N65": [-1.69, -0.46, -2.56], "N69": [1.29, -1.21, -2.62], "N92": [-0.89, 3.07, -0.05], "N97": [0.87, -3.1, -0.04], "N94": [-2.23, -2.33, 0.0], "N95": [2.24, 2.33, -0.1], "N129": [1.33, -1.38, 2.7], "Ga143": [0.05, -0.06, 3.34], "N62": [0.49, 1.93, -2.76], "N125": [-1.81, -0.5, 2.85]}}, "change of HSE06's formation energy in a cell of twice the area, eV": 0.01, "higher_forms_without_the_electronic_search": {"r²SCAN": [{"eV_higher": 0.04, "net_spin_moment_mu_B": 0, "new_bonds_angstrom": {"Ga83–Ga114": 2.69, "Ga107–Ga110": 2.62}}, {"eV_higher": 0.39, "net_spin_moment_mu_B": 0, "new_bonds_angstrom": {"Ga83–Ga110": 2.68, "Ga107–Ga114": 2.66}}]}}], "to_add_to_HSE06's_formation_energies_eV": {"with N from GaN that is in equilibrium with the element Ga": -1.12}, "HSE06's levels beyond that range, without the electronic search, eV": {"−1/−2": 4.29}, "charges_tried_and_not_held": {"r²SCAN": {"−4": "an electron lay in the stack's own empty states, wholly or in part"}}, "agreement_of_the_functionals": {"formation_energies_of_one_sign": "4 of 5"}, "run_times": ["r²SCAN relaxation in our DFT code, 37 runs (274 to 275 atoms): 123 to 962 s each on 16 vCPUs (AMD EPYC, Intel Xeon, Intel Xeon Platinum 8259CL).", "search of the defect's forms with the learned potential PET-MAD, 2 runs (274 atoms): 374 to 420 s each on 16 vCPUs (AMD EPYC).", "r²SCAN single point with a search for lower states in our DFT code, 6 runs (274 to 275 atoms): 134 to 570 s each on 16 vCPUs (AMD EPYC, Intel Xeon).", "r²SCAN rough single points on the proposed forms in our DFT code, 4 runs (274 atoms): 75 to 222 s each on 16 vCPUs (AMD EPYC, Intel Xeon, Intel Xeon 6975P-C).", "relaxations with a learned potential, and not DFT, 10 runs (274 atoms): 7 to 14 s each on one shared H100.", "HSE06 relaxation in our DFT code, 4 runs (274 to 275 atoms): 426 to 951 s each on 16 vCPUs (AMD EPYC, AMD EPYC 9755, Intel Xeon).", "HSE06 single point with a search for lower states in our DFT code (275 atoms): 43 s on one H200.", "HSE06 relaxation in our DFT code, 3 runs (274 atoms): 485 to 826 s each on 32 vCPUs (AMD EPYC).", "HSE06 single point with a search for lower states in our DFT code, 13 runs (274 atoms): 748 to 4,579 s each on 32 vCPUs (AMD EPYC, Intel Xeon).", "HISS single point with a search for lower states in our DFT code, 5 runs (274 atoms): 701 to 4,162 s each on 32 vCPUs (AMD EPYC, Intel Xeon).", "HISS single point with a search for lower states in our DFT code (275 atoms): 75 s on one H100.", "TASK single point with a search for lower states in our DFT code, 6 runs (274 to 275 atoms): 131 to 757 s each on 16 vCPUs (AMD EPYC, Intel Xeon).", "HSE06 relaxation in our DFT code (550 atoms): 34 s on one H200.", "HSE06 relaxation in our DFT code, 5 runs (549 atoms): 42 to 80 s each on one H100."]}